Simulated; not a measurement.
{"formula": "CaB5O7F3", "space_group": "Cmc2_1", "property": "lattice thermal conductivity", "of": {"temperature_K": 300}, "method": {"name": "the phonons' Boltzmann equation with three-phonon, four-phonon and isotope scattering, and wave-like tunnelling between branches, on forces from r²SCAN", "program": "The DFT code, and phono3py 4.13, with our own scripts for the force constants, the four-phonon rates and the isotopes' scattering", "known_error": "In our test of r²SCAN near 300 K on 44 crystals that are bonded in three dimensions, it lay typically 13% above single crystals' measured values and 50% above polycrystals', and one in ten was off by a factor of 2. Our first tests had four-phonon rates from the quartic constants alone. With this record's method, on r²SCAN's or r²SCAN+rVV10's forces from the DFT code, 68 crystals' conductivities near 300 K lay a median of 12% above their measured values, and missed them by a factor of 1.3 on average. Most of those have no molecular ion."}, "notes": ["The crystal is taken as perfectly ordered, and any mixing of its elements on one kind of site, as in a solid solution, would usually lower the conductivity, and greatly if their masses differ widely.", "The conductivity is a mean over directions, for the perfect lattice as it is at 0 K, whether or not that survives to this temperature.", "The force constants were fitted to the forces in 70 randomly displaced supercells, with Born charges found by perturbation theory with r²SCAN.", "The strongest bonds set the cubic forces' share, which says little of a loosely held atom.", "The carriers' medians are weighted by the heat that each mode carries, and that of the free path needn't be the product of the other two. These medians follow whichever modes still carry the heat, so more scattering can raise them.", "Branches are counted from the lowest at each wavevector.", "The phonons' mesh has 150 wavevectors, and a listed mode's share of the heat is that of all its equivalent wavevectors together. The modes nearest Γ also stand for the longer waves that the mesh misses, so their shares, and those of the lowest frequencies, depend on the mesh.", "Tunnelling between branches is in the conductivity, and is left out of the shares of the heat and of the medians.", "An element's sites are numbered in the order in which the structure lists them.", "Wavevectors q are in the reciprocal axes of the conventional cell.", "The remaining notes are on the crystal's structure and ground state.", "The gap in r²SCAN is typically 20 to 30% too narrow, by our tests."], "caution": "Some of these results are doubtful; see the notes after them.", "structure": {"cell": {"a": 9.895, "b": 8.38, "c": 7.947}, "sites": [["Ca", "4a", 0, 0.2393, 0], ["B", "4a", 0, 0.1726, 0.3772], ["B", "8b", 0.1338, 0.3618, 0.5769], ["B", "8b", 0.2362, 0.2328, 0.3245], ["O", "4a", 0, 0.3119, 0.4978], ["O", "8b", 0.1158, 0.1748, 0.2691], ["O", "8b", 0.1441, 0.2936, 0.7436], ["O", "8b", 0.2449, 0.3172, 0.4703], ["F", "4a", 0, 0.0317, 0.4782], ["F", "8b", 0.1304, 0.4685, 0.0884]], "relaxed_in": "r²SCAN", "starting_structure": "a calculated one from the Open Quantum Materials Database"}, "values": {"conductivity_W_per_m_K": 2.5, "conductivity_by_axis_W_per_m_K": {"a": 2.7, "b": 1.9, "c": 2.9}, "isotopically_pure_conductivity_W_per_m_K": 2.6, "conductivity_in_100_nm_grains_W_per_m_K": 2.2, "conductivity_by_axis_within_one_100_nm_grain_W_per_m_K": {"a": 2.5, "b": 1.6, "c": 2.5}, "frequency_below_which_heat_is_carried_in_100_nm_grains_cm-1": {"50%": 82, "90%": 555}, "percent_of_heat_by_the_lowest_three_branches_in_100_nm_grains": 44, "lattice_thermal_diffusivity_mm2_per_s": 1.1, "isochoric_heat_capacity_MJ_per_m3_K": 2.21, "heat_carriers": {"median_free_path_nm": null, "median_speed_km_per_s": 2.7, "median_lifetime_ps": null, "percent_of_heat_capacity_that_carries_half_the_heat": null}, "frequency_below_which_heat_is_carried_cm-1": {"50%": 71, "90%": 515}, "percent_of_heat_by_frequency_cm-1": {"0 to 100": 63, "100 to 200": 17, "200 to 300": 5, "300 to 400": 1, "400 to 500": 4, "500 to 600": 4, "600 to 700": 2, "over 700": 4}, "percent_of_heat_by_branch": {"1": 13, "2": 16, "3": 19, "4": 15, "5": 3, "6": 1, "7 to 96": 34}, "modes_that_carry_the_most_heat": [{"branch": 4, "at": "q = (0, 0, 1/5)", "equivalent_wavevectors": 2, "frequency_cm-1": 49, "speed_km_per_s": 5.2, "lifetime_ps": null, "percent_of_heat": null}, {"branch": 2, "at": "q = (0, 1/5, 0)", "equivalent_wavevectors": 2, "frequency_cm-1": 24, "speed_km_per_s": 2.9, "lifetime_ps": null, "percent_of_heat": null}, {"branch": 4, "at": "q = (0, 1/5, 0)", "equivalent_wavevectors": 2, "frequency_cm-1": 50, "speed_km_per_s": 5.8, "lifetime_ps": null, "percent_of_heat": null}, {"branch": 3, "at": "q = (1/3, 1/5, 1/5)", "equivalent_wavevectors": 8, "frequency_cm-1": 63, "speed_km_per_s": 3.7, "lifetime_ps": null, "percent_of_heat": null}, {"branch": 1, "at": "q = (0, 0, 1/5)", "equivalent_wavevectors": 2, "frequency_cm-1": 23, "speed_km_per_s": 2.6, "lifetime_ps": null, "percent_of_heat": null}, {"branch": 4, "at": "q = (0, 1/5, 1/5)", "equivalent_wavevectors": 4, "frequency_cm-1": 57, "speed_km_per_s": 4.4, "lifetime_ps": null, "percent_of_heat": null}, {"branch": 3, "at": "q = (1/3, 0, 1/5)", "equivalent_wavevectors": 4, "frequency_cm-1": 59, "speed_km_per_s": 4.0, "lifetime_ps": null, "percent_of_heat": null}, {"branch": 3, "at": "q = (1/3, 0, 0)", "equivalent_wavevectors": 2, "frequency_cm-1": 63, "speed_km_per_s": 4.7, "lifetime_ps": null, "percent_of_heat": null}], "heat_capacity_weighted_anharmonic_linewidth_percent_of_frequency": 2.0, "cubic_forces_at_classical_thermal_displacements_percent_of_harmonic": 11, "four_phonon_percent_of_heat_carrying_phonons_scattering": 5, "tunnelling_percent_of_conductivity": 16}, "ground_state": {"method": "r²SCAN", "program": "dft", "energy_above_hull_meV_per_atom": 0, "magnetic_order": "none"}, "notes_on_the_results": {"notes": ["The isotopes' scattering is by Tamura's formula, with each atom's density of modes from our own sum over 10,416 wavevectors, in place of phono3py's widths.", "The four-phonon rates are our own sum of the golden rule. Beside the quartic constants, their amplitude has the cubic ones in second order, which cancel much of the quartic term where stiff bonds swing.", "Resonances, which the three-phonon rates already count, are subtracted from the four-phonon ones, and a rate that then falls below zero is set to zero.", "The mean conductivity may not be converged, since in the relaxation-time approximation it changes by 16% between a coarser mesh of phonons and this one.", "The conductivity along a may not be converged, since the mesh of phonons has no more wavevectors along a than the coarser one that checks it.", "The value along c is rough, since in the relaxation-time approximation it changes by 34% between a coarser mesh of phonons and this one.", "In a piezoelectric crystal single modes' lifetimes are sensitive to the dynamical quadrupoles, which are left out. So the listed modes have no lifetimes or shares of the heat, and only the speed is given for the carriers.", "The conductivity would be 5% higher without four-phonon scattering, and 1% lower in the relaxation-time approximation.", "Our own correction for the longest sound waves, which phono3py's mesh samples poorly, gives 12% of the conductivity.", "The grains' walls are taken to scatter every phonon. The conductivity in grains includes 0.40 W/(m K) of tunnelling, which was calculated again with the walls' scattering added to the modes' widths. The values by axis within one grain include tunnelling.", "Tunnelling isn't calculated again for the mean values without four-phonon scattering and with one isotope of each element, but is held at 0.40 W/(m K).", "By the fitted force constants, the lowest optical mode at Γ is 21 cm⁻¹, with 53% of its kinetic energy on F (49% on F2) and 37% on O (20% on O3 and 14% on O4); and the lowest mode of the waves that double the cell, at q = (0, 0, 1/2), is 49 cm⁻¹, with 37% of its kinetic energy on O (14% on O4), 32% on F (17% on F2 and 15% on F1), 16% on B and 15% on Ca. Under 40 cm⁻¹ the fit can be off by tens of cm⁻¹, and can hide a weak instability. A mode can be low because its atoms are heavy, so these shares needn't show which atom is held most loosely.", "In its harmonic spectrum, by frozen waves, a mode at Γ or on the zone's boundary is too soft, beside the calculation's noise, to be sure of its frequency or that it's real."]}, "run_times": {"this_property": ["Drawing of randomly displaced supercells: 5 s on 4 vCPUs (AMD EPYC).", "r²SCAN single point, 74 runs: from 8 s (128 atoms, 2 k-points) to 30 s (160 atoms, 2×2×2 k-mesh) on 16 vCPUs (AMD EPYC), summing to 18 min.", "r²SCAN DFPT permittivity and Born charges with their ground state (32 atoms, 32 k-points, further k-points of its own for the field's response): 18 s on 16 vCPUs (AMD EPYC).", "phono3py and our own script, phonon Boltzmann transport with three-phonon scattering and randomly sampled four-phonon processes, after a fit of force constants to given forces (32 atoms, 150 three-phonon q-points): 20 min on 16 vCPUs (AMD EPYC).", "Together these used 10 vCPU-hours."]}}